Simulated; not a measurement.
{"molecule": "SiMe(OEt)3", "what": "The cross section and rate for the ionisation of triethoxy(methyl)silane by electrons, with its polarisability, in the gas", "formula": "C7H18O3Si", "ligands": {"Me": "methyl", "OEt": "ethoxo"}, "about": "Each species is calculated as one molecule in vacuum, in its lowest form found. Molecules are chosen to fill series, and some have never been made.", "series": ["The ions of Si(OEt)3X, in the gas", "The ions of SiMeX3, in the gas", "The ions of SiMe₄₋ₙ(OEt)ₙ, in the gas", "The ions of SiMe(OEt)ₙ, in the gas"], "method": {"structure": "The lowest form found of the neutral, a singlet, from starts that the learned potential OrbMol-v2 proposed. It was relaxed in ωB97X-D3(BJ), in PySCF.", "cross_section": "The binary-encounter-Bethe (BEB) model of Kim and Rudd (Phys. Rev. A 50, 3954), a formula with no fitted constant, on the binding and kinetic energies of Hartree–Fock orbitals from PySCF 2.15.1. Those are in def2-TZVP. The level with the largest share (78%) of the orbital that ωB97X-D3(BJ)'s ion lacks is moved to ωB97M-V's vertical ionisation energy, as is any that lies above that, and the others keep Hartree–Fock's energies, which are often too deep. The rates depend strongly on those levels, so they're rougher than the peak. It's the total over all the ions that a collision gives, but leaves out excitation followed by autoionisation. Orbitals of like energies are listed together. Atoms beyond Ne have that basis uncontracted, and SBKJC core potentials, after Huo and Kim (Chem. Phys. Lett. 319, 576). Ionisation from those cores is left out.", "on_G₀W₀'s_levels": "The same sum, on ωB97X-D3(BJ)'s orbitals in that basis, with their binding energies from PySCF's G₀W₀ (density-fitted, by analytic continuation), and with no level moved. Each estimates a band of the photoelectron spectrum, without spin–orbit coupling, though beyond about 20 eV a real band often breaks up into satellites. Levels that DFT puts deeper than 40 eV only keep DFT's energies, and are marked so. A level's make-up is Löwdin's, in the free atoms' orbitals.", "dipole_and_polarisability": "ωB97M-V without its VV10 term, in PySCF, with all electrons in x2c-TZVPPall and diffuse functions. The polarisability is the electronic part alone, from the dipole in small static fields."}, "checks_against_measurements": ["On 13 measured peak cross sections of main-group molecules (etchants, CO2 and halides of Si, Ga, Ge and Sn), BEB on Hartree–Fock's levels is off by a mean of 1.54 Å² (20.6%), and it misses the limits that were set beforehand (20% in values, 50% in their differences, and 85% of those with the right sign). Its mean signed error is -9.8%, and its largest is 3.71 Å². Its differences between related molecules are 38% off, and 10 of the 11 that are clearly not zero have the right sign. On those 13, BEB on G₀W₀'s levels is off by 22.7%, and misses the limits too. On 7 more (alcohols, oxides of nitrogen and C2H2), which are too few to judge, the two are off by 12.5% and 20.6%, or 16.1% and 19.5% with a rough value for SiMe4.", "The rates, and the cross sections away from the peak, aren't checked.", "On 240 measured photoelectron bands up to 20 eV, of 50 small closed-shell molecules with no metal (matched in order), G₀W₀ is off by a mean of 0.24 eV (1.6%) and at most 1.0 eV, which passes the limit of 3% that was set beforehand. On 58 measured first bands of closed shells, many with heavy atoms, G₀W₀ is off by a mean of 0.15 eV (1.3%) and at most 0.5 eV, which passes the limit of 3% that was set beforehand. Radicals' aren't checked.", "On 16 measured polarisabilities (of hydrides, halides, three metallocenes and OsO4), ωB97M-V is off by a mean of 0.31 Å³ (3.6%), which passes the limit of 6% that was set beforehand, as do its trends. It had no case like this one, so this counts as unchecked."], "vertical_ionisation_energy_eV": {"ωB97M-V": 9.94, "PBE0-D3(BJ)": 9.42, "r²SCAN-D4": 9.0, "B2GP-PLYP-D3(BJ)": 9.85}, "Hartree–Fock_orbitals_[binding_eV,kinetic_eV,electrons]": [[11.6, 50.0, 2, "moved to the ionisation energy"], [11.9, 53.5, 2], [12.3, 47.2, 4], [12.5, 46.2, 2], [12.8, 39.2, 2], [13.3, 33.2, 2], [14.2, 33.7, 6], [14.6, 35.2, 4], [14.8, 28.3, 4], [15.2, 32.6, 2], [15.6, 41.9, 2], [16.1, 40.1, 4], [17.1, 35.2, 4], [17.5, 36.4, 2], [18.3, 36.8, 4], [19.4, 38.9, 2], [22.7, 38.9, 4], [23.1, 38.2, 2], [25.5, 32.5, 2], [27.4, 38.9, 6], [36.2, 70.1, 4], [37.1, 64.9, 2], [305.8, 436.0, 14], [558.9, 794.3, 6]], "BEB_cross_section_Å²": {"10 eV": 0.0058, "12 eV": 0.22, "15 eV": 1.68, "20 eV": 6.76, "30 eV": 15.2, "50 eV": 22.9, "70 eV": 25.0, "100 eV": 24.9, "200 eV": 20.3, "500 eV": 12.2, "1000 eV": 7.43}, "its_peak": {"eV": 82, "Å²": 25.2}, "BEB_rate_coefficient_for_Maxwellian_electrons_m³_per_s": {"kT = 2 eV": {"value": 2.7e-16, "with_the_methods'_highest_and_lowest_ionisation_energies": [2.7e-16, 3.5e-16]}, "kT = 3 eV": {"value": 2.9e-15, "with_the_methods'_highest_and_lowest_ionisation_energies": [2.9e-15, 3.2e-15]}, "kT = 5 eV": {"value": 2.4e-14, "with_the_methods'_highest_and_lowest_ionisation_energies": [2.4e-14, 2.5e-14]}, "kT = 10 eV": {"value": 1.5e-13, "with_the_methods'_highest_and_lowest_ionisation_energies": [1.5e-13, 1.5e-13]}}, "on_G₀W₀'s_levels": {"G₀W₀_levels_[binding_eV,kinetic_eV,electrons,make-up]": [[10.4, 56.9, 4, "65% O 2p, 22% C 2p"], [10.9, 54.2, 2, "62% O 2p, 20% C 2p"], [11.3, 49.9, 4, "52% O 2p, 22% H 1s"], [11.8, 43.1, 2, "34% O 2p, 32% C 2p"], [12.4, 34.0, 2, "53% C 2p, 24% H 1s"], [13.3, 35.2, 6, "46% C 2p, 33% H 1s"], [13.6, 34.2, 4, "48% C 2p, 32% H 1s"], [13.8, 30.2, 2, "57% C 2p, 33% H 1s"], [14.2, 28.3, 4, "55% C 2p, 32% H 1s"], [14.3, 39.9, 2, "58% C 2p, 26% O 2p"], [14.7, 38.4, 4, "54% C 2p, 27% O 2p"], [15.8, 33.6, 4, "52% C 2p, 22% O 2p"], [16.2, 34.6, 2, "47% C 2p, 27% O 2p"], [16.7, 36.3, 4, "41% C 2p, 34% O 2p"], [17.7, 38.3, 2, "34% C 2p, 31% O 2p"], [20.4, 40.3, 4, "32% C 2s, 30% H 1s"], [20.8, 39.3, 2, "30% C 2s, 26% H 1s"], [22.5, 33.6, 2, "50% C 2s, 35% H 1s"], [24.1, 40.2, 6, "51% C 2s, 26% H 1s"], [30.8, 70.2, 4, "65% O 2s"], [31.5, 64.2, 2, "62% O 2s"], [279.9, 435.5, 14, "99% C 1s", "DFT's"], [522.5, 793.8, 6, "100% O 1s", "DFT's"]], "BEB_cross_section_Å²": {"12 eV": 0.474, "15 eV": 2.82, "20 eV": 9.01, "30 eV": 18.5, "50 eV": 26.7, "70 eV": 28.7, "100 eV": 28.2, "200 eV": 22.8, "500 eV": 13.5, "1000 eV": 8.21}, "its_peak": {"eV": 78, "Å²": 28.8}, "BEB_rate_coefficient_for_Maxwellian_electrons_m³_per_s": {"kT = 2 eV": 4.2e-16, "kT = 3 eV": 4.1e-15, "kT = 5 eV": 3.1e-14, "kT = 10 eV": 1.8e-13}, "agreement": "Its first level, at 10.32 eV, is 4% above ωB97M-V's vertical ionisation energy. Its peak is 14% above that on Hartree–Fock's levels, and its rate at kT = 3 eV is 44% above theirs."}, "in_ωB97M-V": {"dipole_moment_D": 1.35, "mean_polarisability_Å³": 18.1}, "atoms_in_ωB97X-D3(BJ)_Å": "Si 0.000 0.000 0.000; C -1.514 1.058 0.094; H -1.765 1.320 1.133; H -2.373 0.518 -0.332; H -1.376 1.989 -0.478; C 2.626 -1.003 -2.090; C 1.425 -0.104 -2.332; O 0.317 -0.490 -1.527; H 3.450 -0.739 -2.773; H 2.360 -2.058 -2.259; H 2.987 -0.892 -1.056; H 1.096 -0.176 -3.382; H 1.692 0.948 -2.135; C 0.073 -3.543 0.081; C 0.573 -2.428 0.983; O -0.303 -1.305 0.944; H 0.039 -3.203 -0.965; H 0.738 -4.420 0.146; H -0.941 -3.852 0.379; H 1.597 -2.129 0.693; H 0.623 -2.770 2.031; C 2.060 0.469 2.787; C 1.495 1.426 1.749; O 1.355 0.803 0.479; H 2.227 0.993 3.742; H 3.022 0.058 2.444; H 1.368 -0.367 2.966; H 2.170 2.288 1.614; H 0.523 1.829 2.090", "run_times": ["ωB97X-D3(BJ) relaxations of a neutral species, with its vibrations, and its single points in four functionals and with spin–orbit coupling, and its ions at that structure, its Hartree–Fock orbitals and its dipole in small fields, in PySCF (29 atoms): 2,822 s on 16 vCPUs (AMD EPYC).", "ωB97X-D3(BJ) single points of a neutral and its cation, with the neutral's Hartree–Fock orbitals and G0W0 levels, in PySCF (29 atoms): 267 s on 16 vCPUs (Intel Xeon)."]}